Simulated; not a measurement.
{"formula": "Cs2CdNp3S8", "space_group": "Cm", "property": "Bader charges", "method": {"name": "r²SCAN+rVV10, with Bader's analysis of the density", "program": "our DFT code", "known_error": "In our tests on over 100 crystals, our DFT code's and VASP's mean charges of an element differed by 0.01 e in the median, and by about 0.3 e at most, in perchlorates, where our DFT code's match a calculation with all the electrons."}, "notes": ["Sites are numbered by element in the order of the structure's list, and are given only where an element's atoms differ by 0.05 e or more.", "A Bader charge is not an oxidation state: in a salt it's usually smaller, and in an alloy it also counts how the atoms share the space.", "Our own script averages the atoms' charges, and gives any maximum of the density on a bond between two like atoms of a non-metal or metalloid to those atoms.", "The values leave out spin–orbit coupling.", "The remaining notes are on the crystal's structure and ground state.", "A partly filled 5f shell has several states in r²SCAN, and a calculation can end in one that is up to 0.1 eV per atom above the lowest, with another gap and another ranking of the magnetic orders. An order of the 5f electrons can distort a crystal far more here than it really does: in our tests it strained a cubic one by 3.5%.", "The ground state's moments on neptunium are the spins alone, without the orbital moments that spin–orbit coupling brings. The real moments on neptunium, and their order, may be quite different, or they may vanish.", "r²SCAN puts the filled 5f levels of neptunium too high and the empty ones too low, so the real gap may be much wider than r²SCAN's.", "r²SCAN+rVV10 can choose the wrong magnetic order, or give one to a crystal that really has none."], "caution": "The crystal's structure or ground state is in some doubt; see the notes after the results.", "values": {"mean_charges_e": {"Cs": 0.84, "Cd": 1.01, "Np": 2.05, "S": -1.11}, "charges_of_unlike_sites_e": {"S1": -1.14, "S2": -1.11, "S3": -1.08, "S4": -1.11, "S5": -1.12, "S6": -1.09}, "mean_basin_volumes_Å3": {"Cs": 39.6, "Cd": 18.1, "Np": 19.1, "S": 32.9}}, "structure": {"cell": {"a": 13.719, "b": 7.996, "c": 10.107, "beta": 123.18}, "sites": [["Cs", "2a", 0, 0, 0], ["Cs", "2a", 0.3167, 0, 0.031], ["Cd", "2a", 0.5126, 0, 0.5295], ["Np", "2a", 0.0057, 0, 0.4886], ["Np", "4b", 0.2575, 0.2528, 0.4929], ["S", "2a", 0.2448, 0, 0.6608], ["S", "2a", 0.2795, 0, 0.3332], ["S", "2a", 0.7375, 0, 0.6598], ["S", "2a", 0.7682, 0, 0.3169], ["S", "4b", 0.0246, 0.238, 0.3186], ["S", "4b", 0.4933, 0.269, 0.6755]], "relaxed_in": "r²SCAN+rVV10", "starting_structure": "a calculated one from the Alexandria database"}, "ground_state": {"method": "r²SCAN+rVV10", "program": "our DFT code", "energy_above_hull_meV_per_atom": 54, "magnetic_order": "antiferromagnetic", "kind_of_order_is_decided_in_this_method": false}, "notes_on_the_results": {"notes": ["The basins leave out 10% of the cell, where the density is under 0.001 electrons per bohr³.", "The remaining notes are on the crystal's structure and ground state.", "The crystal's relaxation began in space group R3m with 14 atoms in the primitive cell, and didn't keep that symmetry.", "The magnetic order is undecided, since the states that were compared may fill their orbitals differently.", "An earlier run with moments ended about 15 meV per atom below the ground state that is given, in a state of the electrons that the final runs didn't find again. So the crystal's energy is probably too high by about that, and the differences between its magnetic orders are in doubt."]}, "run_times": {"this_property": ["Our DFT code, r²SCAN+rVV10 single point with Bader charges (28 atoms, 50 k-points, spin-polarised): 21 min on 16 vCPUs (Intel Xeon)."]}}